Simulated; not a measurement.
{"series": "Wet etching of Si(OH)–Ge at a corner of a ten-atom cage cut from silicon and capped with H, as on a (111) face, with Si elsewhere, with 3 further water molecules", "what_changes": "the etchant", "about": "These values are gathered from the members' own records, and the series may have further members that aren't given here. A pair of members is compared in the methods that have both. The methods disagree on it if two put it in opposite orders, each by more than any stated margin, and it's otherwise too close to tell if one is within that margin. Signs are counted likewise. A percentage is null where the mean size is within the margin. Agreement between methods doesn't show that they're right.", "quantities": [{"quantity": "the free-energy barrier at 25 °C, in kJ/mol, as the largest rise from the separate reactants, their complex or an intermediate", "methods_and_checks": ["Each cluster is a free molecule, whose name gives the bond that breaks after a dash, or as atoms 1 and 2 of its SMILES, and one step's rate isn't a film's etch rate. The functionals' values are def2-TZVPD single points by PySCF 2.15.1, in SMD water unless another continuum is named, on B3LYP-D4's structures, which a learned potential proposed, and with B3LYP-D4's vibrations. Any CCSD(T) is Psi4 1.11's DLPNO, with MP2's correction to the basis limit and ωB97M-V's solvation. The separate reactants are the cluster alone, and the etchant with its waters, each at 1 mol/L but for water, which is pure. Every method's barrier is along the path whose top is the lowest found by ωB97M-V, though it may start from a minimum beside that path, and every method's highest free energy is on that same path, which needn't be the lowest by the other methods. These calculations missed their check against measurements. ωB97M-V's barriers are 13 kJ/mol (17%) off on average for molecules in water, and order 49 of 53 clearly different pairs rightly, but its differences are about as far off as the measured ones are large. Against films' etch rates it's 27 kJ/mol (30%) off for Si, Ge and their compounds, and 44 (54%) too low for metals' oxides. It orders only 24 of 35 clear pairs of films rightly, and wrongly makes nitride faster than silica in dilute HF, and Ge slower than Si in H₂O₂.", {"for": ["OH⁻"], "about": "Water's own path also runs in such a bath, so a barrier above water's doesn't mean that this etchant slows the step."}, {"for": ["H₂O₂, as an oxidant", "HO₂⁻, as an oxidant", "peracetic acid, as an oxidant"], "about": "In our oxidations by peroxides, ωB97M-V is on average 14 kJ/mol (about 12% of the barrier) above CCSD(T) at 100 highest saddles whose O–O is over 1.7 Å, by up to 49, but on average level with it at 292 shorter ones. So a barrier with a long O–O is probably too high, and its choice between two mechanisms with unlike O–O lengths is unreliable."}, {"for": ["H₂O₂, as an oxidant", "HO₂⁻, as an oxidant", "peracetic acid, as an oxidant"], "about": "The products' complex is the lowest oxidised form that was found, which may lie further steps beyond the last saddle."}], "members": [{"member": "water", "note": "Direct.", "ωB97M-V": 75.1, "PBE0-D3(BJ)": 77.0, "r²SCAN-D4": 70.2, "LC-ωPBE-D3(BJ)": 90.3, "ωB97M-V in C-PCM": 82.6}, {"member": "OH⁻", "note": "Direct.", "ωB97M-V": 59.5, "PBE0-D3(BJ)": 68.3, "r²SCAN-D4": 64.0, "LC-ωPBE-D3(BJ)": 65.2, "ωB97M-V in C-PCM": 55.4}, {"member": "HF", "note": "Associative. Its record lists a doubt.", "ωB97M-V": 64.0, "PBE0-D3(BJ)": 70.4, "r²SCAN-D4": 62.6, "LC-ωPBE-D3(BJ)": 88.6, "ωB97M-V in C-PCM": 74.9}, {"member": "F⁻", "note": "Associative.", "ωB97M-V": 55.6, "PBE0-D3(BJ)": 60.0, "r²SCAN-D4": 41.0, "LC-ωPBE-D3(BJ)": 80.0, "ωB97M-V in C-PCM": 46.2}, {"member": "HF₂⁻", "note": "Associative. Its record lists a doubt.", "ωB97M-V": 60.2, "PBE0-D3(BJ)": 71.3, "r²SCAN-D4": 57.6, "LC-ωPBE-D3(BJ)": 95.3, "ωB97M-V in C-PCM": 55.5}, {"member": "H₂O₂, as an oxidant", "note": "Oxidation in several steps.", "ωB97M-V": 92.4, "PBE0-D3(BJ)": 83.1, "r²SCAN-D4": 61.8, "LC-ωPBE-D3(BJ)": 114.7, "ωB97M-V in C-PCM": 89.9}, {"member": "HO₂⁻, as an oxidant", "note": "Oxidation in several steps.", "ωB97M-V": 40.3, "PBE0-D3(BJ)": 49.9, "r²SCAN-D4": 46.2, "LC-ωPBE-D3(BJ)": 64.6, "ωB97M-V in C-PCM": 41.0}, {"member": "peracetic acid, as an oxidant", "note": "Oxidation in several steps.", "ωB97M-V": 88.0, "PBE0-D3(BJ)": 80.4, "r²SCAN-D4": 64.1, "LC-ωPBE-D3(BJ)": 108.6, "ωB97M-V in C-PCM": 94.6}], "agreement": {"margin": 4.0, "all methods": {"on_each_member's_sign": {"agree": 8, "disagree": 0}, "on_each_pair's_order": {"agree": 13, "disagree": 8, "too_close_to_tell": 7}}, "PBE0-D3(BJ) against ωB97M-V": {"on_each_member's_sign": {"agree": 8, "disagree": 0}, "on_each_pair's_order": {"agree": 22, "disagree": 0, "too_close_to_tell": 6}, "mean_difference": 3.16, "mean_absolute_difference_as_percent_of_the_mean_size": 11.0, "mean_absolute_difference_in_changes_between_members_as_percent_of_their_mean_size": 43.6}, "r²SCAN-D4 against ωB97M-V": {"on_each_member's_sign": {"agree": 8, "disagree": 0}, "on_each_pair's_order": {"agree": 16, "disagree": 3, "too_close_to_tell": 9}, "mean_difference": -8.45, "mean_absolute_difference_as_percent_of_the_mean_size": 16.5, "mean_absolute_difference_in_changes_between_members_as_percent_of_their_mean_size": 76.1}, "LC-ωPBE-D3(BJ) against ωB97M-V": {"on_each_member's_sign": {"agree": 8, "disagree": 0}, "on_each_pair's_order": {"agree": 22, "disagree": 1, "too_close_to_tell": 5}, "mean_difference": 21.5, "mean_absolute_difference_as_percent_of_the_mean_size": 32.2, "mean_absolute_difference_in_changes_between_members_as_percent_of_their_mean_size": 46.1}, "ωB97M-V in C-PCM against ωB97M-V": {"on_each_member's_sign": {"agree": 8, "disagree": 0}, "on_each_pair's_order": {"agree": 24, "disagree": 1, "too_close_to_tell": 3}, "mean_difference": 0.625, "mean_absolute_difference_as_percent_of_the_mean_size": 8.7, "mean_absolute_difference_in_changes_between_members_as_percent_of_their_mean_size": 41.3}}}, {"quantity": "the path's highest free energy above the separate reactants at 25 °C, in kJ/mol", "methods_and_checks": ["Each cluster is a free molecule, whose name gives the bond that breaks after a dash, or as atoms 1 and 2 of its SMILES, and one step's rate isn't a film's etch rate. The functionals' values are def2-TZVPD single points by PySCF 2.15.1, in SMD water unless another continuum is named, on B3LYP-D4's structures, which a learned potential proposed, and with B3LYP-D4's vibrations. Any CCSD(T) is Psi4 1.11's DLPNO, with MP2's correction to the basis limit and ωB97M-V's solvation. The separate reactants are the cluster alone, and the etchant with its waters, each at 1 mol/L but for water, which is pure. Every method's barrier is along the path whose top is the lowest found by ωB97M-V, though it may start from a minimum beside that path, and every method's highest free energy is on that same path, which needn't be the lowest by the other methods. These calculations missed their check against measurements. ωB97M-V's barriers are 13 kJ/mol (17%) off on average for molecules in water, and order 49 of 53 clearly different pairs rightly, but its differences are about as far off as the measured ones are large. Against films' etch rates it's 27 kJ/mol (30%) off for Si, Ge and their compounds, and 44 (54%) too low for metals' oxides. It orders only 24 of 35 clear pairs of films rightly, and wrongly makes nitride faster than silica in dilute HF, and Ge slower than Si in H₂O₂.", {"for": ["OH⁻"], "about": "Water's own path also runs in such a bath, so a barrier above water's doesn't mean that this etchant slows the step."}, {"for": ["H₂O₂, as an oxidant", "HO₂⁻, as an oxidant", "peracetic acid, as an oxidant"], "about": "In our oxidations by peroxides, ωB97M-V is on average 14 kJ/mol (about 12% of the barrier) above CCSD(T) at 100 highest saddles whose O–O is over 1.7 Å, by up to 49, but on average level with it at 292 shorter ones. So a barrier with a long O–O is probably too high, and its choice between two mechanisms with unlike O–O lengths is unreliable."}, {"for": ["H₂O₂, as an oxidant", "HO₂⁻, as an oxidant", "peracetic acid, as an oxidant"], "about": "The products' complex is the lowest oxidised form that was found, which may lie further steps beyond the last saddle."}], "members": [{"member": "water", "ωB97M-V": 75.1, "PBE0-D3(BJ)": 77.0, "r²SCAN-D4": 70.2, "LC-ωPBE-D3(BJ)": 90.3, "ωB97M-V in C-PCM": 82.6}, {"member": "OH⁻", "ωB97M-V": 41.4, "PBE0-D3(BJ)": 48.0, "r²SCAN-D4": 40.3, "LC-ωPBE-D3(BJ)": 51.5, "ωB97M-V in C-PCM": 35.3}, {"member": "HF", "ωB97M-V": 64.0, "PBE0-D3(BJ)": 70.4, "r²SCAN-D4": 62.6, "LC-ωPBE-D3(BJ)": 88.6, "ωB97M-V in C-PCM": 74.9}, {"member": "F⁻", "ωB97M-V": 55.6, "PBE0-D3(BJ)": 60.0, "r²SCAN-D4": 41.0, "LC-ωPBE-D3(BJ)": 80.0, "ωB97M-V in C-PCM": 46.2}, {"member": "HF₂⁻", "ωB97M-V": 60.2, "PBE0-D3(BJ)": 71.3, "r²SCAN-D4": 57.6, "LC-ωPBE-D3(BJ)": 95.3, "ωB97M-V in C-PCM": 55.5}, {"member": "H₂O₂, as an oxidant", "ωB97M-V": 92.4, "PBE0-D3(BJ)": 83.1, "r²SCAN-D4": 61.8, "LC-ωPBE-D3(BJ)": 114.7, "ωB97M-V in C-PCM": 89.9}, {"member": "HO₂⁻, as an oxidant", "ωB97M-V": 35.2, "PBE0-D3(BJ)": 40.5, "r²SCAN-D4": 33.6, "LC-ωPBE-D3(BJ)": 62.5, "ωB97M-V in C-PCM": 30.9}, {"member": "peracetic acid, as an oxidant", "ωB97M-V": 88.0, "PBE0-D3(BJ)": 80.4, "r²SCAN-D4": 64.1, "LC-ωPBE-D3(BJ)": 108.6, "ωB97M-V in C-PCM": 94.6}], "agreement": {"margin": 4.0, "all methods": {"on_each_member's_sign": {"agree": 8, "disagree": 0}, "on_each_pair's_order": {"agree": 18, "disagree": 6, "too_close_to_tell": 4}}, "PBE0-D3(BJ) against ωB97M-V": {"on_each_member's_sign": {"agree": 8, "disagree": 0}, "on_each_pair's_order": {"agree": 25, "disagree": 0, "too_close_to_tell": 3}, "mean_difference": 2.35, "mean_absolute_difference_as_percent_of_the_mean_size": 10.3, "mean_absolute_difference_in_changes_between_members_as_percent_of_their_mean_size": 32.8}, "r²SCAN-D4 against ωB97M-V": {"on_each_member's_sign": {"agree": 8, "disagree": 0}, "on_each_pair's_order": {"agree": 21, "disagree": 2, "too_close_to_tell": 5}, "mean_difference": -10.1, "mean_absolute_difference_as_percent_of_the_mean_size": 15.8, "mean_absolute_difference_in_changes_between_members_as_percent_of_their_mean_size": 51.8}, "LC-ωPBE-D3(BJ) against ωB97M-V": {"on_each_member's_sign": {"agree": 8, "disagree": 0}, "on_each_pair's_order": {"agree": 24, "disagree": 2, "too_close_to_tell": 2}, "mean_difference": 22.4, "mean_absolute_difference_as_percent_of_the_mean_size": 35.1, "mean_absolute_difference_in_changes_between_members_as_percent_of_their_mean_size": 35.9}, "ωB97M-V in C-PCM against ωB97M-V": {"on_each_member's_sign": {"agree": 8, "disagree": 0}, "on_each_pair's_order": {"agree": 26, "disagree": 1, "too_close_to_tell": 1}, "mean_difference": -0.25, "mean_absolute_difference_as_percent_of_the_mean_size": 10.2, "mean_absolute_difference_in_changes_between_members_as_percent_of_their_mean_size": 35.3}}}, {"quantity": "the free energy of the whole reaction with the neutral reagent, between separate molecules with no explicit water at 25 °C, in kJ/mol", "methods_and_checks": ["Each cluster is a free molecule, whose name gives the bond that breaks after a dash, or as atoms 1 and 2 of its SMILES, and one step's rate isn't a film's etch rate. The functionals' values are def2-TZVPD single points by PySCF 2.15.1, in SMD water unless another continuum is named, on B3LYP-D4's structures, which a learned potential proposed, and with B3LYP-D4's vibrations. Any CCSD(T) is Psi4 1.11's DLPNO, with MP2's correction to the basis limit and ωB97M-V's solvation. The separate reactants are the cluster alone, and the etchant with its waters, each at 1 mol/L but for water, which is pure.", "Against eight measured equilibria, ωB97M-V's net reactions are 28 kJ/mol (109%) too favourable for the four in which HF replaces a borate's OH, and 6 (47%) off on average for the rest.", {"for": ["HF"], "about": "Against the NBS tables (Wagman et al., J. Phys. Chem. Ref. Data 11, Suppl. 2, 1982), ωB97M-V in SMD hydrates a lone HF 14 kJ/mol (43%) too weakly, and a water 4 kJ/mol (16%) too strongly, which by itself makes the side with HF too high."}], "members": [{"member": "water", "ωB97M-V": -40.7, "PBE0-D3(BJ)": -22.6, "r²SCAN-D4": -35.0, "LC-ωPBE-D3(BJ)": -30.0, "ωB97M-V in C-PCM": -42.6}, {"member": "HF", "ωB97M-V": -75.9, "PBE0-D3(BJ)": -55.6, "r²SCAN-D4": -70.8, "LC-ωPBE-D3(BJ)": -64.8, "ωB97M-V in C-PCM": -73.5}, {"member": "H₂O₂, as an oxidant", "ωB97M-V": -426.1, "PBE0-D3(BJ)": -403.5, "r²SCAN-D4": -416.4, "LC-ωPBE-D3(BJ)": -418.4, "ωB97M-V in C-PCM": -424.8}, {"member": "peracetic acid, as an oxidant", "ωB97M-V": -429.4, "PBE0-D3(BJ)": -404.5, "r²SCAN-D4": -410.3, "LC-ωPBE-D3(BJ)": -422.8, "ωB97M-V in C-PCM": -426.2}], "agreement": {"margin": 4.0, "all methods": {"on_each_member's_sign": {"agree": 4, "disagree": 0}, "on_each_pair's_order": {"agree": 5, "disagree": 1}}, "PBE0-D3(BJ) against ωB97M-V": {"on_each_member's_sign": {"agree": 4, "disagree": 0}, "on_each_pair's_order": {"agree": 5, "disagree": 0, "too_close_to_tell": 1}, "mean_difference": 21.5, "mean_absolute_difference_as_percent_of_the_mean_size": 8.8, "mean_absolute_difference_in_changes_between_members_as_percent_of_their_mean_size": 1.5}, "r²SCAN-D4 against ωB97M-V": {"on_each_member's_sign": {"agree": 4, "disagree": 0}, "on_each_pair's_order": {"agree": 5, "disagree": 0, "too_close_to_tell": 1}, "mean_difference": 9.9, "mean_absolute_difference_as_percent_of_the_mean_size": 4.1, "mean_absolute_difference_in_changes_between_members_as_percent_of_their_mean_size": 3.0}, "LC-ωPBE-D3(BJ) against ωB97M-V": {"on_each_member's_sign": {"agree": 4, "disagree": 0}, "on_each_pair's_order": {"agree": 5, "disagree": 0, "too_close_to_tell": 1}, "mean_difference": 9.03, "mean_absolute_difference_as_percent_of_the_mean_size": 3.7, "mean_absolute_difference_in_changes_between_members_as_percent_of_their_mean_size": 1.1}, "ωB97M-V in C-PCM against ωB97M-V": {"on_each_member's_sign": {"agree": 4, "disagree": 0}, "on_each_pair's_order": {"agree": 5, "disagree": 0, "too_close_to_tell": 1}, "mean_difference": 1.25, "mean_absolute_difference_as_percent_of_the_mean_size": 0.9, "mean_absolute_difference_in_changes_between_members_as_percent_of_their_mean_size": 1.1}}}]}